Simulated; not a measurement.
{"formula": "RbBaGaTe3", "space_group": "Cmcm", "property": "orbital make-up of the electronic states", "method": {"name": "r²SCAN+rVV10, with Löwdin's projections of the states", "program": "our DFT code", "known_error": "In our tests on 61 crystals, our DFT code and VASP agreed within 0.05 eV on a centre and 1 point on a share nine times in ten, but another choice of orbitals often changes a share by 10 to 60% of itself, and typically moves a centre by 0.1 eV, or by 0.3 for an early metal's d and 0.7 for a metal's p."}, "notes": ["Our DFT code projects the states on free atoms' orbitals, made orthogonal by Löwdin's method, and our own script averages over energy, so counts and shares are approximate.", "A shell's centre is the mean energy of the middle 80% of its filled states, over all its element's atoms, and its marks are the means around their 10% and 90% points. Its count includes its share of the bonds, so a formally empty shell has one too.", "Energies are from the valence-band top, and states are counted down to −17 eV. A shell may have gaps between its marks, so its centre is a mean and needn't be a level. Weight in a distant band can pull a mark far out, and the centre too.", "The shares of the highest filled and the lowest empty state are means over any states that are degenerate with them. Those within 0.3 eV can differ, since a flatter band nearby can outweigh that state.", "The rest of the states lies in shells that aren't named, such as most elements' outer s, or in no orbital, as between the atoms. Most metals' empty p shells aren't projected on, so their neighbours' counts and shares take in part of that weight.", "The empty d shell of Ba is projected on for the shares, and not for the counts.", "The d shell of Ba is wide enough to take in part of the neighbours' states, so its weight in the filled states can be too high.", "These states are calculated without spin–orbit coupling, which would split Ba 5p, Rb 4p and Te 5p.", "The remaining notes are on the crystal's structure and ground state.", "Without spin–orbit coupling, a narrow gap in r²SCAN+rVV10 of a compound of Sb, Te, Hg or Tl can be too wide as well as too narrow."], "structure": {"cell": {"a": 4.609, "b": 15.544, "c": 13.369}, "sites": [["Rb", "4c", 0, 0.2659, 0.25], ["Ba", "4a", 0, 0, 0], ["Ga", "4c", 0, 0.5589, 0.25], ["Te", "4c", 0, 0.9509, 0.25], ["Te", "8f", 0, 0.352, 0.5868]], "relaxed_in": "r²SCAN+rVV10", "starting_structure": "a calculated one from the Open Quantum Materials Database"}, "values": {"filled_shells": {"Rb 4p": {"electrons_per_atom": 6.0, "centre_eV": -11.01, "lower_mark_eV": -11.2, "upper_mark_eV": -10.5}, "Ba 5p": {"electrons_per_atom": 6.0, "centre_eV": -12.93, "lower_mark_eV": -13.1, "upper_mark_eV": -12.1}, "Ga 4s": {"electrons_per_atom": 1.2, "centre_eV": -6.49, "lower_mark_eV": -10.9, "upper_mark_eV": -5.1}, "Ga 4p": {"electrons_per_atom": 1.9, "centre_eV": null, "lower_mark_eV": null, "upper_mark_eV": -1.8}, "Te 5s": {"electrons_per_atom": 1.8, "centre_eV": -10.19, "lower_mark_eV": -11.4, "upper_mark_eV": -7.7}, "Te 5p": {"electrons_per_atom": 4.8, "centre_eV": -1.52, "lower_mark_eV": -3.6, "upper_mark_eV": -0.6}}, "shares_within_0.3_eV_of_the_valence_band_top_percent": {"Te 5p": 95, "Ba 5d": 2, "Ga 4p": 1, "the rest": 2}, "shares_within_0.3_eV_of_the_conduction_band_bottom_percent": {"Te 5p": 31, "Ga 4s": 28, "Ga 4p": 17, "Ba 5d": 9, "Te 5s": 7, "the rest": 9}, "shares_of_the_highest_filled_state_percent": {"Te 5p": 98, "the rest": 2}, "shares_of_the_lowest_empty_state_percent": {"Ga 4s": 28, "Te 5p": 25, "Ga 4p": 16, "Ba 5d": 11, "Te 5s": 9, "the rest": 11}}, "ground_state": {"method": "r²SCAN+rVV10", "program": "our DFT code", "energy_above_hull_meV_per_atom": 74, "magnetic_order": "none"}, "notes_on_the_results": {"notes": ["Part of Ga 4p lies far down, among the s bands, which pull its lower mark down to −10.5 eV, and can pull its centre too, which comes out at −4.22 eV, so neither is given as a value.", "The highest energy at which Rb 4p holds most of the states is −10.77 eV, with no empty range between that and the next filled states. The highest energy at which Ba 5p holds most of the states is −12.72 eV, and the next band begins 1.15 eV above that."]}, "run_times": {"this_property": ["Our DFT code, r²SCAN+rVV10 single point with density of states, 2 runs (12 atoms, 147 k-points, 845-point k-mesh for the density of states): 77 to 99 s each on 16 vCPUs (Intel Xeon).", "Of these, the runs added for the analysis of the shells (methods run: r²SCAN+rVV10) used 21 vCPU-minutes.", "Of these, the runs added for the analysis of the band edges (methods run: r²SCAN+rVV10) used 26 vCPU-minutes.", "A calculation may also rest on runs that weren't added for it."]}}